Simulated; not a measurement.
{"formula": "PtCu4Zn5", "space_group": "P4/mmm", "property": "optical response and colour of a metal", "method": {"name": "r²SCAN", "program": "dft", "known_error": "In our tests on 21 metals, its reflectance near 633 nm missed the measured one by 4 percentage points in the median, but by 19 to 28 in copper, TiN and AuAl₂, and in an earlier test by 38 in VN."}, "notes": ["The spectrum is that of independent particles, without local fields or spin–orbit coupling. The free electrons' damping isn't calculated, but taken as 0.1 eV. The transitions between bands are smeared by 0.1 eV, and their lifetimes, which would smooth peaks and dips, are left out.", "A reflectance is a flat surface's at normal incidence, and the colour is that of its mirror reflection in daylight. They and ε are means over polarisations. The film is free-standing and has that mean ε, and the sunlight is AM1.5G. The sphere is far smaller than the wavelength, and a value for a range is a mean over photon energy. The dip is the lowest clear local minimum from 390 to 750 nm, and its place is only rough.", "r²SCAN puts the filled d bands of Cu too high, so any transitions from them begin too low, in a true metal by some tenths of an eV.", "The lowest plasmon is taken as the first energy at which ε₁ rises through zero with an ε₂ under 2, or under 5 if that zero is sharp. The strongest peak of energy loss can lie far higher. Over 8 eV ε₁ often grazes zero, so the plasmon can be many eV wide, and another zero could have counted. Its energy hasn't been tested against measurement."], "values": {"unscreened_plasma_energy_of_free_electrons_eV": 7.82, "least_unscreened_plasma_energy_over_polarisations_eV": 7.36, "polarisation_of_plasmon_and_onset": "none, as they are those of the mean ε", "lowest_plasmon_eV": 13.49, "interband_onset_eV": null, "reflectance_percent": {"450 nm": 35, "550 nm": 78, "633 nm": 85, "650 nm": 85}, "permittivity_at_633_nm": {"ε1": -17, "ε2": 6.4}, "dip_in_reflectance": {"wavelength_nm": 460, "reflectance_percent": 35}, "interband_ε2": {"0.5 eV": 85, "0.75 eV": 34, "1 eV": 17, "1.25 eV": 13, "1.5 eV": 12, "2 eV": 5.0, "3 eV": 10, "5 eV": 6.1}, "plasmonic_quality_−ε1/ε2_at_633_nm": 2.7, "colour_CIELAB": {"L*": 90, "a*": -2, "b*": 35, "C*": 35}, "sunlight_absorbed_by_an_opaque_piece_percent": 21, "daylight_through_a_10_nm_film_percent": 51, "width_of_hyperbolic_range_eV": 0.0, "absorption_of_a_small_sphere_in_water_um2_per_um3": {"400 to 700 nm": 27, "700 to 1350 nm": 1.8}, "mean_interband_ε2_from_800_to_2500_nm": 26}, "structure": {"cell": {"a": 2.911, "c": 15.083}, "sites": [["Pt", "1a", 0, 0, 0], ["Cu", "2g", 0, 0, 0.2092], ["Cu", "2g", 0, 0, 0.4029], ["Zn", "1d", 0.5, 0.5, 0.5], ["Zn", "2h", 0.5, 0.5, 0.1103], ["Zn", "2h", 0.5, 0.5, 0.3054]], "relaxed_in": "r²SCAN", "starting_structure": "a calculated one from the Alexandria database"}, "ground_state": {"method": "r²SCAN", "program": "dft", "energy_above_hull_meV_per_atom": 26, "magnetic_order": "none"}, "notes_on_the_results": {"notes": ["The free electrons' plasma energy is 7.82 eV (8.0 across c and 7.4 along c). The mean ε₁ first rises through zero at 2.68 eV, but with an ε₂ of 6.0 that is too damped to count as a plasmon. The lowest zero that is sharp, or has little loss, is the plasmon at 13.49 eV.", "Up to 8 eV, the mean ε₂ of the transitions between bands has a local peak of 12 at 3.3 eV. It is already over 1 at 0.3 eV, the lowest energy that is looked at, so no onset is given. A clear window, in which it stays under 1 just above the plasmon, is looked for only where the plasmon lies under 5 eV.", "At 633 nm, depending on the polarisation, it reflects 83% across c and 89% along c, a contrast of 6 points.", "Between 0.5 and 5 eV, a small sphere of it in water absorbs with its most prominent peak at 2.54 eV, where its cross-section for each volume is 56 μm² per μm³ and ε is −4.8 + 3.3i for the polarisation that absorbs most. By 5 eV that cross-section has risen further, to 84. The sphere's plasmon needs ε₁ near −3.5 and a small ε₂.", "From 2.64 eV to 3.19 eV, ε₁ is negative for one polarisation and positive for another. But to count as hyperbolic it has to be larger in size than ε₂ in both, and no such range is 0.05 eV wide. Within that stretch it comes nearest at 2.71 eV, where ε is 1.1 + 6.9i across c and −1.1 + 5.6i along c."]}, "run_times": {"this_property": ["r²SCAN single point with independent-particle optics (10 atoms, 484 k-points, 242-point k-mesh for the optics, 125 bands, k·p interpolation between the k-points): 1.9 min on 4 vCPUs (AMD EPYC)."]}}